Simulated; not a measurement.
{"formula": "CuNO3", "space_group": "R-3c", "property": "orbital make-up of the electronic states", "method": {"name": "r²SCAN, with Löwdin's projections of the states", "program": "our DFT code", "known_error": "In our tests on 61 crystals, our DFT code and VASP agreed within 0.05 eV on a centre and 1 point on a share nine times in ten, but another choice of orbitals often changes a share by 10 to 60% of itself, and typically moves a centre by 0.1 eV, or by 0.3 for an early metal's d and 0.7 for a metal's p."}, "notes": ["Our DFT code projects the states on free atoms' orbitals, made orthogonal by Löwdin's method, and our own script averages over energy, so counts and shares are approximate.", "A shell's centre is the mean energy of the middle 80% of its filled states, over all its element's atoms, and its marks are the means around their 10% and 90% points. Its count includes its share of the bonds, so a formally empty shell has one too.", "Energies are from the valence-band top, and states are counted down to −12 eV. A shell may have gaps between its marks, so its centre is a mean and needn't be a level. Weight in a distant band can pull a mark far out, and the centre too.", "The shares of the highest filled and the lowest empty state are means over any states that are degenerate with them. Those within 0.3 eV can differ, since a flatter band nearby can outweigh that state.", "The rest of the states lies in shells that aren't named, such as most elements' outer s, or in no orbital, as between the atoms. Most metals' empty p shells aren't projected on, so their neighbours' counts and shares take in part of that weight.", "The remaining notes are on the crystal's structure and ground state.", "r²SCAN binds monovalent Cu in oxides too weakly against divalent Cu and the metal, by about 0.1 eV for each Cu atom in our test against measurement. So it makes Cu₂O unstable against CuO and Cu, though the real one is stable.", "r²SCAN puts Cu's and Ag's filled d levels too high, so such a compound's gap is typically 0.8 to 1.5 eV too narrow, and can close."], "caution": "Some of these results are doubtful; see the notes after them.", "structure": {"cell": {"a": 4.684, "c": 15.66}, "sites": [["Cu", "6b", 0, 0, 0], ["N", "6a", 0, 0, 0.25], ["O", "18e", 0.2713, 0, 0.25]], "relaxed_in": "r²SCAN", "starting_structure": "a calculated one from the Open Quantum Materials Database"}, "values": {"filled_shells": {"Cu 3d": {"electrons_per_atom": 9.7, "centre_eV": -1.06, "lower_mark_eV": -2.5, "upper_mark_eV": -0.4}, "N 2p": {"electrons_per_atom": 1.9, "centre_eV": -10.26, "lower_mark_eV": -10.9, "upper_mark_eV": -5.0}, "O 2p": {"electrons_per_atom": 4.3, "centre_eV": -6.04, "lower_mark_eV": -10.6, "upper_mark_eV": -3.1}}, "shares_within_0.3_eV_of_the_valence_band_top_percent": {"Cu 3d": 78, "O 2p": 18, "N 2p": 2, "the rest": 2}, "shares_within_0.3_eV_of_the_conduction_band_bottom_percent": {"O 2p": 42, "N 2p": 34, "Cu 3d": 11, "the rest": 13}, "shares_of_the_highest_filled_state_percent": {"Cu 3d": 79, "O 2p": 20, "the rest": 1}, "shares_of_the_lowest_empty_state_percent": {"O 2p": 38, "N 2p": 33, "Cu 3d": 12, "the rest": 17}}, "ground_state": {"method": "r²SCAN", "program": "our DFT code", "energy_above_hull_meV_per_atom": 164, "magnetic_order": "none"}, "notes_on_the_results": {"notes": ["What a shell has below the lowest energy that is counted, as in the 2s bands of N, O and F, is left out, so its count can be short. That limit may run through a band here, so the marks and centres of N 2p and O 2p may depend on it."]}, "run_times": {"this_property": ["Our DFT code, r²SCAN single point with density of states (10 atoms, 8×8×8 k-mesh, 14×14×14 k-mesh for the density of states): 12 s on 16 vCPUs (AMD EPYC)."]}}